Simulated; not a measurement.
{"formula": "K5BrCl4", "space_group": "R-3m", "property": "Bader charges", "method": {"name": "r²SCAN+rVV10, with Bader's analysis of the density", "program": "our DFT code", "known_error": "In our tests on over 100 crystals, our DFT code's and VASP's mean charges of an element differed by 0.01 e in the median, and by about 0.3 e at most, in perchlorates, where our DFT code's match a calculation with all the electrons."}, "notes": ["A Bader charge is not an oxidation state: in a salt it's usually smaller, and in an alloy it also counts how the atoms share the space.", "Our own script averages the atoms' charges, and gives any maximum of the density on a bond between two like atoms of a non-metal or metalloid to those atoms.", "The remaining notes are on the crystal's structure and ground state.", "The gap of a halide in r²SCAN+rVV10 is typically 25 to 35% too narrow, by our tests."], "values": {"mean_charges_e": {"K": 0.85, "Br": -0.83, "Cl": -0.85}, "mean_basin_volumes_Å3": {"K": 21.4, "Br": 45.9, "Cl": 39.6}}, "structure": {"cell": {"a": 4.45, "c": 54.54}, "sites": [["K", "3a", 0, 0, 0], ["K", "6c", 0, 0, 0.2027], ["K", "6c", 0, 0, 0.3986], ["Br", "3b", 0, 0, 0.5], ["Cl", "6c", 0, 0, 0.098], ["Cl", "6c", 0, 0, 0.3007]], "relaxed_in": "r²SCAN+rVV10", "starting_structure": "a calculated one from the Materials Project"}, "ground_state": {"method": "r²SCAN+rVV10", "program": "our DFT code", "energy_above_hull_meV_per_atom": 2, "magnetic_order": "none"}, "run_times": {"this_property": ["Our DFT code, r²SCAN+rVV10 single point with Bader charges (10 atoms, 169 k-points): 29 s on 4 vCPUs (Intel Xeon)."]}}